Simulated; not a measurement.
{"formula": "ThB12H12", "space_group": "Cc", "property": "relaxed structure and formation energy", "method": {"name": "r²SCAN", "program": "our DFT code", "known_error": "On compounds other than oxides and halides in our tests, it missed measured formation enthalpies by 0.06 eV per atom and volumes by 1.6% on average. Its competing phases and elements may have used any of our builds. Put on one zero, their energies agreed within 0.13 meV per atom in nine of ten, but about one magnetic run in fifty ended in another state."}, "notes": ["A learned potential took the relaxation's first steps, and DFT finished it. No distortion of lower symmetry was looked for, except any that an order of spins or orbitals brings, so the crystal may be unstable against one.", "The values with spin–orbit coupling rest on a further run, with no atom moved and the spins started along c. All the others leave it out. In our tests on ThN and ThTe, the coupling raised the formation energy by 0.01 eV per atom in our DFT code, but by 0.06 and 0.03 in VASP.", "The hull is built from a list of measured and predicted phases of these elements, in the same method. Most of those were relaxed by a learned potential and then loosely by DFT, which in a few left the potential's cell as it was.", "In our tests the cohesive energies of Th to Cm missed by up to 1 eV per atom.", "The formation energy leaves out zero-point energy, which matters with so much hydrogen.", "A label such as B1 counts that element's sites, in the structure's order.", "The formation energy is relative to fcc Th, α-rhombohedral B and H₂ molecules.", "Thorium has no stable isotope, so this crystal is radioactive.", "r²SCAN can choose the wrong magnetic order, or give one to a crystal that really has none."], "caution": "Some of these results are doubtful; see the notes after them.", "values": {"formation_energy_eV_per_atom": -0.208, "energy_above_hull_meV_per_atom": 16, "cohesive_energy_eV_per_atom": 4.54, "band_gap_eV": 0.36, "gap_is_direct": false, "least_direct_gap_eV": 0.49, "density_g_per_cm3": 2.52, "volume_Å3_per_atom": 9.86, "magnetic_order": "antiferromagnetic", "kind_of_order_is_decided_in_this_method": true, "net_moment_μB_per_formula_unit": 0.0, "formation_energy_with_spin_orbit_eV_per_atom": -0.205, "band_gap_with_spin_orbit_eV": 0.32, "dimensions_of_bonding": 3, "is_polar": true, "nearest_neighbours_Å": {"B–H": 1.19, "Th–H": 2.37}, "neighbours": {"Th": "11 H at 2.37 to 3.10 Å", "B1, B2, B3, B4, B5, B6, B7, B8, B9, B10, B11 and B12": "1 H at 1.19 to 1.24 Å and 5 B at 1.76 to 1.80 Å", "H1, H2, H3, H4, H5, H6 and H12": "1 B at 1.20 to 1.22 Å and 1 Th at 2.51 to 2.82 Å", "H7 and H9": "1 B at 1.21 to 1.24 Å and 1 Th at 2.37 to 2.48 Å", "H8 and H10": "1 B at 1.19 to 1.21 Å and 1 Th at 2.86 to 3.10 Å", "H11": "1 B at 1.19 Å"}, "shortest_distances_of_other_pairs_Å": {"Th–B": 2.83}, "lowest_mixture_of_other_formulas": [{"formula": "B14H16", "space_group": "C2/c", "share_of_atoms": 0.562, "formation_energy_eV_per_atom": -0.108, "structure_is_by_analogy": true}, {"formula": "Th(BH4)4", "space_group": "I-42m", "share_of_atoms": 0.236, "formation_energy_eV_per_atom": -0.244, "structure_is_from": "our own calculations"}, {"formula": "ThB6", "space_group": "Pm-3m", "share_of_atoms": 0.201, "formation_energy_eV_per_atom": -0.528, "structure_is_from": "the Materials Project"}], "energy_above_that_mixture_meV_per_atom": 16}, "structure": {"cell": {"a": 7.588, "b": 11.779, "c": 11.042, "beta": 92.76}, "sites": [["Th", "4a", 0, 0.1583, 0], ["B", "4a", 0.0025, 0.2559, 0.2467], ["B", "4a", 0.0907, 0.0885, 0.4881], ["B", "4a", 0.1039, 0.0354, 0.3399], ["B", "4a", 0.1455, 0.234, 0.4891], ["B", "4a", 0.1702, 0.1491, 0.248], ["B", "4a", 0.1971, 0.2717, 0.34], ["B", "4a", 0.2625, 0.1379, 0.3977], ["B", "4a", 0.3314, 0.2917, 0.8399], ["B", "4a", 0.3953, 0.4283, 0.8956], ["B", "4a", 0.4211, 0.3062, 0.9887], ["B", "4a", 0.444, 0.3885, 0.7464], ["B", "4a", 0.488, 0.1903, 0.8963], ["H", "4a", 0.1223, 0.0304, 0.5761], ["H", "4a", 0.145, 0.061, 0.8184], ["H", "4a", 0.1784, 0.2688, 0.8158], ["H", "4a", 0.2125, 0.2751, 0.5793], ["H", "4a", 0.2572, 0.134, 0.1605], ["H", "4a", 0.2873, 0.4988, 0.9198], ["H", "4a", 0.3058, 0.3416, 0.3131], ["H", "4a", 0.3364, 0.295, 0.0757], ["H", "4a", 0.3646, 0.4361, 0.6602], ["H", "4a", 0.4157, 0.1163, 0.4215], ["H", "4a", 0.4534, 0.0943, 0.9168], ["H", "4a", 0.485, 0.1841, 0.6573]], "relaxed_in": "r²SCAN", "before_relaxation": {"source": "a guess, made by putting other elements into another crystal's structure, and relaxing or resizing it with learned potentials", "space_group": "P31c", "cell": {"a": 6.72, "c": 10.921}, "sites": [["Th", "2b", "1/3", "2/3", 0], ["B", "6c", 0.0611, 0.4618, 0.3444], ["B", "6c", 0.1237, 0.7298, 0.4037], ["B", "6c", 0.1642, 0.5365, 0.4948], ["B", "6c", 0.2074, 0.7096, 0.2509], ["H", "6c", 0.0223, 0.7981, 0.9297], ["H", "6c", 0.0492, 0.4397, 0.5834], ["H", "6c", 0.1141, 0.7421, 0.1645], ["H", "6c", 0.1325, 0.4515, 0.8165]]}}, "notes_on_the_results": {"notes": ["The crystal's relaxation began in space group P31c with 50 atoms in the primitive cell, and didn't keep that symmetry.", "Another structure of this formula, one built by analogy with a form of SrB₁₂H₁₂, in space group P31c, lies 2 meV per atom above the crystal, which counts as a tie, and its volume is about 6% smaller.", "Against the structure on which the magnetic orders were first compared, the lowest one's relaxation strains the crystal by up to 6.1% and shifts atoms by up to 0.34 Å.", "The band gap is indirect, from the zone-boundary point k = (0.5, 0.5, −0.5) to Γ. The least direct gap lies at the zone-boundary point k = (0.5, 0.5, −0.5). Here k is in the reciprocal axes of the conventional cell.", "In r²SCAN, a gap as narrow as this crystal's is often half the real one, or less."]}, "run_times": {"relaxation_and_ground_state": ["The learned potential PET-MAD, first guess at the structure, which DFT may not use (50 atoms): 17 s on 4 vCPUs (AMD EPYC).", "Our DFT code, r²SCAN single point, 26 runs: from 10 s (50 atoms, 24 k-points, spin-polarised) to 3.6 min (100 atoms, 48 k-points, spin-polarised, light settings) on 16 vCPUs, summing to 30 min.", "Our DFT code, r²SCAN relaxation, 4 runs (spin-polarised): from 38 s (100 atoms, 24 k-points, 2 steps) to 11 min (100 atoms, 54 k-points, 27 steps) on 16 vCPUs, summing to 18 min.", "Our DFT code, r²SCAN single point with band energies, 4 runs (50 atoms, spin-polarised): from 60 s (30 k-points, bands at 15 k-points) to 3.3 min (96 k-points, bands at 58 k-points) on 16 vCPUs, summing to 7.7 min.", "Our DFT code, r²SCAN+SOC single point with band energies (50 atoms, 30 k-points, bands at 15 k-points): 93 s on 16 vCPUs (Intel Xeon).", "Together these used 15 vCPU-hours."]}}